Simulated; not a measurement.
{"formula": "C3H6NNaO4", "space_group": "P2_1/c", "property": "refractive index and optical absorption", "method": {"name": "r²SCAN+rVV10 by independent particles, moved to HSE06's gap, without excitons, local fields, phonons or spin–orbit coupling", "program": "dft", "known_error": "In our tests on 54 crystals with direct gaps over 1.2 eV, it missed the refractive index measured below the gap by 3% on average, while Abbe numbers were about a quarter too high, and absorption near the edge was often only half the measured."}, "notes": ["Local fields would lower the index and the absorption most for light polarised perpendicular to its layers. In our tests on four layered semiconductors, that index less the one within the layers was 0.2 to 0.6 too high, so a large birefringence may be half the real one, and a small one many times too small or of the wrong sign.", "Coordinates of k are in the reciprocal axes of the conventional cell.", "The remaining notes are on the crystal's structure and ground state.", "The gap in r²SCAN+rVV10 is typically 20 to 30% too narrow, by our tests."], "values": {"refractive_index_at_long_wavelengths": 1.65, "electronic_permittivity": 2.72, "refractive_index_at_589_nm": 1.67, "refractive_index_at_589_nm_by_polarisation": {"perpendicular to the ab plane": 1.51, "along a": 1.64, "along b": 1.86}, "birefringence_at_long_wavelengths": 0.316, "birefringence_at_589_nm": 0.353, "abbe_number": 33, "onset_of_direct_absorption_at_1_per_μm_eV": 5.0, "onset_above_band_gap_eV": 0.01, "onset_of_direct_absorption_at_10_per_μm_eV": 5.06, "direct_absorption_at_589_nm_per_μm": 0, "efficiency_of_an_ideal_solar_cell_0.5_μm_thick_by_direct_absorption_percent": 0.0}, "structure": {"cell": {"a": 13.457, "b": 6.081, "c": 6.346, "beta": 102.04}, "sites": [["Na", "4e", 0.1235, 0.1104, 0.111], ["C", "4e", 0.2123, 0.6225, 0.033], ["C", "4e", 0.3048, 0.7355, 0.5451], ["C", "4e", 0.4065, 0.6612, 0.0649], ["O", "4e", 0.0312, 0.0914, 0.7542], ["O", "4e", 0.1312, 0.713, 0.0601], ["O", "4e", 0.2201, 0.0789, 0.4927], ["O", "4e", 0.3635, 0.1106, 0.0369], ["N", "4e", 0.2832, 0.5299, 0.5325], ["H", "4e", 0.0285, 0.6364, 0.8544], ["H", "4e", 0.0641, -0.0258, 0.6862], ["H", "4e", 0.3272, 0.2532, 0.0209], ["H", "4e", 0.4075, 0.5564, 0.9255], ["H", "4e", 0.4226, 0.5553, 0.2072], ["H", "4e", 0.4663, 0.7163, 0.5773]], "relaxed_in": "r²SCAN+rVV10", "starting_structure": "a measured one from the Crystallography Open Database"}, "ground_state": {"method": "r²SCAN+rVV10", "program": "dft", "energy_above_hull_meV_per_atom": 218, "magnetic_order": "none"}, "notes_on_the_results": {"notes": ["Every transition is moved up by 1.11 eV, which makes the least direct gap 5.00 eV, as in HSE06. That is also its band gap, to within 0.02 eV.", "The transition across r²SCAN+rVV10's least direct gap, at the zone-boundary point k = (0.5, 0, 0), is weak: its Kane energy 2|p|²/m is 1.0 eV, as a mean over polarisations. The first transition at that point whose mean Kane energy is 1 eV or more lies 1.18 eV higher. But absorption is strong just above that gap, so the transition across the least direct gap doesn't describe the edge.", "Some polarisation reaches 1 per μm at 5.00 eV, and at 5.25 eV all of them do, a spread of 0.26 eV.", "Up to 12 eV, the mean ε₂, smoothed, has peaks of 3.6 at 5.3 eV, 1.5 at 6.4 eV and 1.9 at 9.0 eV.", "The onsets share the error of HSE06's gap. In our tests on crystals other than halides to which it gave 4 to 6 eV, HSE06 missed 14 measured band gaps by 0.4 eV on average, nearly always too narrow, and 28 edges of absorption by as much, either way.", "The remaining notes are on the crystal's structure and ground state.", "Its volume ends 7% smaller than in the measured structure from which it began. The calculation leaves out thermal and zero-point expansion."]}, "run_times": {"this_property": ["HSE06 single point with band energies (60 atoms, 12 k-points, bands at 2 k-points): 2.4 min on 16 vCPUs (Intel Xeon).", "r²SCAN+rVV10 single point with independent-particle optics, 2 runs (60 atoms, 40 k-points): 40 s (1 k-point for the optics, 86 empty bands) and 8.1 min (132 empty bands) on 16 vCPUs (AMD EPYC).", "Together these used 3.0 vCPU-hours."]}}